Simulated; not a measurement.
{"formula": "CaIrPtGa2", "space_group": "P4/nmm", "property": "relaxed structure and formation energy", "method": {"name": "r²SCAN", "program": "our DFT code", "known_error": "On alloys and other crystals with few anions or none in our tests, it missed measured formation enthalpies by 0.05 eV per atom and volumes by 1.5% on average. Its competing phases and elements may have used any of our builds. Put on one zero, their energies agreed within 0.13 meV per atom in nine of ten, but about one magnetic run in fifty ended in another state."}, "notes": ["A learned potential took the relaxation's first steps, and DFT finished it. No distortion of lower symmetry was looked for, except any that an order of spins or orbitals brings, so the crystal may be unstable against one.", "The values with spin–orbit coupling rest on a further run, with no atom moved. All the others leave it out. In our tests on six compounds, our DFT code and VASP differed by 0.01 eV per atom on average in the coupling's effect on the formation energy.", "The hull is built from a list of measured and predicted phases of these elements, in the same method. Most of those were relaxed by a learned potential and then loosely by DFT, which in a few left the potential's cell as it was.", "In our tests the cohesive energies of 22 transition metals missed by 0.4 eV per atom on average, and a compound carries its elements' errors in proportion.", "The states at the Fermi level are averaged over about 0.1 eV.", "A label such as Ga1 counts that element's sites, in the structure's order.", "The formation energy is relative to fcc Ca, fcc Ir, fcc Pt and α-Ga."], "structure": {"origin_choice": 2, "cell": {"a": 4.148, "c": 10.618}, "sites": [["Ca", "2c", 0.25, 0.25, 0.2555], ["Ir", "2c", 0.25, 0.25, 0.6339], ["Pt", "2a", 0.75, 0.25, 0], ["Ga", "2b", 0.75, 0.25, 0.5], ["Ga", "2c", 0.25, 0.25, 0.8643]], "relaxed_in": "r²SCAN", "before_relaxation": {"source": "a calculated one from the Open Quantum Materials Database", "space_group": "P4/nmm", "origin_choice": 2, "cell": {"a": 4.183, "c": 10.695}, "sites": [["Ca", "2c", 0.25, 0.25, 0.2544], ["Ir", "2c", 0.25, 0.25, 0.6338], ["Pt", "2a", 0.75, 0.25, 0], ["Ga", "2b", 0.75, 0.25, 0.5], ["Ga", "2c", 0.25, 0.25, 0.8637]]}}, "values": {"formation_energy_eV_per_atom": -0.801, "energy_above_hull_meV_per_atom": 28, "cohesive_energy_eV_per_atom": 4.91, "band_gap_eV": 0.0, "states_at_fermi_level_per_eV_per_atom": 0.35, "unenhanced_sommerfeld_coefficient_mJ_per_K2_per_mol_of_atoms": 0.82, "density_g_per_cm3": 10.3, "volume_Å3_per_atom": 18.27, "magnetic_order": "none", "formation_energy_with_spin_orbit_eV_per_atom": -0.777, "band_gap_with_spin_orbit_eV": 0.0, "states_at_fermi_level_with_spin_orbit_per_eV_per_atom": 0.36, "dimensions_of_bonding": 3, "is_polar": false, "nearest_neighbours_Å": {"Ir–Ga": 2.45, "Pt–Ga": 2.53, "Ca–Ir": 3.16}, "neighbours": {"Ca": "4 Ir at 3.16 Å, 8 Ga (4 at 3.20 and 4 at 3.32 Å) and 4 Pt at 3.42 Å", "Ir": "5 Ga (1 at 2.45 and 4 at 2.51 Å) and 4 Ca at 3.16 Å", "Pt": "4 Ga at 2.53 Å, 4 Pt at 2.93 Å and 4 Ca at 3.42 Å [distorted cuboctahedron]", "Ga1": "4 Ir at 2.51 Å, 4 Ga at 2.93 Å and 4 Ca at 3.32 Å [distorted cuboctahedron]", "Ga2": "1 Ir at 2.45 Å, 4 Pt at 2.53 Å and 4 Ca at 3.20 Å"}, "lowest_mixture_of_other_formulas": [{"formula": "Ca2IrPt3Ga4", "space_group": "P-4m2", "share_of_atoms": 0.5, "formation_energy_eV_per_atom": -0.902, "structure_is_from": "Alexandria"}, {"formula": "Ca2Ir3PtGa4", "space_group": "P-4m2", "share_of_atoms": 0.5, "formation_energy_eV_per_atom": -0.742, "structure_is_from": "Alexandria"}], "energy_above_that_mixture_meV_per_atom": 21}, "notes_on_the_results": {"notes": ["The crystal lies 28 meV per atom above another structure of this formula, one from OQMD in space group P4/nmm too but with its atoms arranged differently. That structure has a formation energy of −0.830 eV per atom and 18.5 Å³ per atom, and is listed with 10 atoms in its primitive cell. On its own mesh of k-points, that structure's gap is zero in r²SCAN.", "No lower state came from starting with parallel or opposed spins."]}, "run_times": {"relaxation_and_ground_state": ["The learned potential PET-MAD, first guess at the structure, which DFT may not use (10 atoms): 15 s on 4 vCPUs (AMD EPYC).", "Our DFT code, r²SCAN single point, 8 runs (10 atoms): from 7 s (216 k-points, light settings) to 22 s (196 k-points, spin-polarised, light settings) on 4 vCPUs, summing to 1.7 min.", "Our DFT code, r²SCAN single point, 4 runs (20 atoms, spin-polarised, light settings): from 12 s (98 k-points) to 21 s (108 k-points) on 16 vCPUs (AMD EPYC), summing to 60 s.", "Our DFT code, r²SCAN relaxation (10 atoms, 196 k-points, 6 steps): 29 s on 4 vCPUs (Intel Xeon).", "Our DFT code, r²SCAN relaxation (10 atoms, 486 k-points, 5 steps): 8 s on 16 vCPUs (AMD EPYC).", "Our DFT code, r²SCAN single point with band energies (10 atoms, 256 k-points, bands at 126 k-points): 21 s on 16 vCPUs (Intel Xeon).", "Our DFT code, r²SCAN single point with density of states (10 atoms, 147 k-points, 1,176-point k-mesh for the density of states): 17 s on 4 vCPUs (Intel Xeon).", "Our DFT code, r²SCAN+SOC single point with density of states (10 atoms, 147 k-points, 1,176-point k-mesh for the density of states): 33 s on 16 vCPUs (AMD EPYC).", "Together these used 43 vCPU-minutes."]}}